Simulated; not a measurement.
{"formula": "Ca2(CO3)F2", "space_group": "Pbcn", "property": "Seebeck coefficient against doping and temperature", "of": {"carriers": "electrons"}, "method": {"name": "Boltzmann equation at a constant relaxation time, on HSE06's bands with spin–orbit coupling, as our own script fitted them to its levels and r²SCAN's", "program": "The DFT code and BoltzTraP2 26.3.1", "known_error": "In our only tests with gaps over 1 eV in r²SCAN, on three oxides and TiCoSb, whose gaps reach 2.2 eV, it fell short of all 14 measured coefficients, typically by a third."}, "notes": ["BoltzTraP2 interpolated the bands from 45 k-points that symmetry leaves distinct, and misses further points near the edges by about 2 meV.", "Each mass is that of one parabolic band with as many electrons and the same conductivity or Seebeck coefficient.", "The values without an axis are for grains of all orientations side by side.", "While one sign of carrier conducts, the coefficient depends on how the relaxation time changes with energy, and not on its length. The second set of values has scattering in proportion to the density of states, which in doped crystals missed measurements by more, nearly always falling short, and sometimes had the wrong sign.", "Doping only moves the Fermi level in the static crystal's bands, which is crude at 10²¹ per cm³. Phonon drag and polarons are left out, and whether the crystal can be so doped or so heated isn't calculated.", "The remaining notes are on the crystal's structure and ground state.", "The gap in r²SCAN is typically 20 to 30% too narrow, by our tests."], "caution": "Some of these results are doubtful; see the notes after them.", "values": {"net_doping_per_cm3": [1e+18, 1e+19, 1e+20, 1e+21], "seebeck_coefficient_microvolt_per_K": {"300 K": [-726, -528, -330, -140], "600 K": [-787, -589, -390, -191], "900 K": [-809, -610, -412, -210]}, "seebeck_coefficient_with_scattering_by_density_of_states_microvolt_per_K": {"300 K": [-698, -500, -306, -139], "600 K": [-789, -591, -393, -201], "900 K": [-816, -618, -420, -219]}, "seebeck_coefficient_by_axis_microvolt_per_K": {"a": {"300 K": [-718, -520, -322, -132], "600 K": [-775, -576, -378, -178], "900 K": [-793, -595, -396, -193]}, "b": {"300 K": [-683, -484, -286, -86], "600 K": [-732, -534, -335, -136], "900 K": [-760, -562, -364, -164]}, "c": {"300 K": [-746, -547, -350, -156], "600 K": [-802, -604, -405, -204], "900 K": [-820, -622, -423, -219]}}, "conductivity_over_relaxation_time_1e18_per_ohm_m_s": {"300 K": [0.0064, 0.064, 0.65, 6.6], "600 K": [0.0067, 0.067, 0.67, 6.8], "900 K": [0.0066, 0.066, 0.66, 6.6]}, "conductivity_over_relaxation_time_by_axis_1e18_per_ohm_m_s": {"a": {"300 K": [0.0037, 0.037, 0.37, 3.6], "600 K": [0.0035, 0.035, 0.35, 3.5], "900 K": [0.0033, 0.033, 0.33, 3.2]}, "b": {"300 K": [0.0044, 0.044, 0.43, 3.3], "600 K": [0.003, 0.03, 0.29, 2.5], "900 K": [0.0023, 0.023, 0.23, 2.0]}, "c": {"300 K": [0.011, 0.11, 1.1, 13], "600 K": [0.014, 0.14, 1.4, 14], "900 K": [0.014, 0.14, 1.4, 15]}}, "fermi_level_above_the_conduction_band_bottom_eV": {"300 K": [-0.15, -0.09, -0.03, 0.05], "600 K": [-0.35, -0.23, -0.11, 0.03], "900 K": [-0.57, -0.39, -0.21, -0.01]}, "conductivity_mass_in_electron_masses": {"300 K": [4.4, 4.4, 4.4, 4.3], "600 K": [4.2, 4.2, 4.2, 4.2], "900 K": [4.2, 4.2, 4.2, 4.2]}, "seebeck_mass_in_electron_masses": {"300 K": [6.1, 6.1, 6.0, 5.5], "600 K": [4.9, 4.9, 4.8, 4.5], "900 K": [3.8, 3.8, 3.8, 3.5]}, "highest_power_factor_over_relaxation_time_1e10_W_per_m_K2_s": {"300 K": 13, "600 K": 25, "900 K": 29}, "doping_at_that_power_factor_per_cm3": {"300 K": 8e+20, "600 K": 1e+21, "900 K": 1e+21}, "seebeck_coefficient_at_that_power_factor_microvolt_per_K": {"300 K": -155, "600 K": -191, "900 K": -210}, "gap_of_these_bands_eV": 7.39}, "structure": {"cell": {"a": 7.618, "b": 7.537, "c": 6.494}, "sites": [["Ca", "8d", 0.1759, 0.1613, 0.0344], ["C", "4c", 0, 0.5281, 0.25], ["O", "4c", 0, 0.6998, 0.25], ["O", "8d", 0.1329, 0.4446, 0.1785], ["F", "8d", 0.1199, 0.1211, 0.3979]], "relaxed_in": "r²SCAN", "starting_structure": "a measured one from the Crystallography Open Database"}, "ground_state": {"method": "r²SCAN", "program": "dft", "energy_above_hull_meV_per_atom": 10, "magnetic_order": "none"}, "notes_on_the_results": {"notes": ["The bands are r²SCAN's, corrected by a fit to HSE06's own levels at 38 k-points. Near the edges the fit misses a point that is left out of it by about 4 meV, on average.", "The bands have a gap of 7.39 eV, against a gap of 6.01 eV in r²SCAN with spin–orbit coupling.", "Within 0.3 eV of their bottom, the conduction bands have minima at Γ (one valley) and at the zone-boundary point k = (0.5, 0.5, 0) (one valley, 0.06 eV higher). Here k is in the reciprocal axes of the conventional cell. Valleys with a barrier of under 15 meV between them count as one.", "The highest power factor is sought among the dopings of 10¹⁷ to 10²¹ per cm³ that give the coefficient the carriers' own sign, and leave the Fermi level within 0.5 eV of the gap. At 600 and 900 K it is still rising at one of those limits."]}, "run_times": {"this_property": ["r²SCAN+SOC single point with band energies, 3 runs (32 atoms, 36 k-points): from 28 s (bands at 8 k-points) to 74 s (bands at 51 k-points) on 16 vCPUs (AMD EPYC), summing to 2.5 min.", "Gaussian-process model of a hybrid's correction to the bands, 3 runs: 1 to 2 s each on 4 vCPUs (AMD EPYC), summing to 4 s.", "HSE06+SOC single point with band energies, 5 runs (32 atoms, 3×3×3 k-mesh, bands at 6 k-points, light settings): 2.9 to 3.3 min each on 16 vCPUs (AMD EPYC), summing to 16 min.", "BoltzTraP2, band interpolation and Boltzmann transport (32 atoms, 15 bands, 45 irreducible k-points): 5 s on 4 vCPUs (AMD EPYC).", "BoltzTraP2, band interpolation and search for valleys (32 atoms, 15 bands, 45 irreducible k-points): 3 s on 4 vCPUs (AMD EPYC).", "Together these used 4.8 vCPU-hours."]}}